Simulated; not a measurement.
{"formula": "Mg2ZrZn4", "space_group": "Immm", "property": "plasma frequency and Fermi velocity", "method": {"name": "r²SCAN", "program": "The DFT code and BoltzTraP2 26.3.1", "known_error": "In our tests on 28 metals, its plasma frequencies missed the measured ones by 13% in the median and were mostly too high, most of all in the magnets Fe and FeSn, at 1.7 and 2.6 times the measured."}, "notes": ["BoltzTraP2 interpolated the bands from 792 irreducible k-points. The sums over the Fermi surface are at 300 K, without spin–orbit coupling. The plasma frequency is Drude's, unscreened. All electrons are taken to have one mean free path λ, which isn't calculated. Correlations that make electrons heavier are left out."], "structure": {"cell": {"a": 3.161, "b": 4.325, "c": 17.825}, "sites": [["Mg", "4i", 0, 0, 0.3001], ["Zr", "2b", 0, 0.5, 0.5], ["Zn", "4i", 0, 0, 0.1405], ["Zn", "4j", 0.5, 0, 0.4309]], "relaxed_in": "r²SCAN", "starting_structure": "a calculated one from the Alexandria database"}, "values": {"plasma_frequency_eV": 4.57, "rms_fermi_velocity_1e5_m_per_s": 5.66, "resistivity_times_mean_free_path_1e-16_ohm_m2": 14.6, "lowest_plasma_frequency_eV": 3.53, "highest_plasma_frequency_eV": 5.69, "resistivity_times_mean_free_path_along_best_axis_1e-16_ohm_m2": 9.95, "resistivity_times_mean_free_path_along_worst_axis_1e-16_ohm_m2": 20.1}, "ground_state": {"method": "r²SCAN", "program": "dft", "energy_above_hull_meV_per_atom": 56, "magnetic_order": "none"}, "notes_on_the_results": {"notes": ["The plasma frequency is 5.69 eV along a, 4.23 along b and 3.53 along c, with a root mean square of 4.57. On their own k-mesh, these sums have 0.43 states per eV and atom at the Fermi level.", "The resistivity times λ is 9.95 × 10⁻¹⁶ Ω m² along a, 18.2 along b and 20.1 along c, with a harmonic mean of 14.6."]}, "run_times": {"this_property": ["r²SCAN single point with band energies (7 atoms, 400 k-points, bands at 120 k-points): 9 s on 4 vCPUs (AMD EPYC).", "r²SCAN single point with band energies, 4 runs (7 atoms, 400 k-points): from 11 s (bands at 320 k-points) to 17 s (bands at 278 k-points) on 16 vCPUs, summing to 54 s.", "BoltzTraP2, band interpolation and Boltzmann transport, 3 runs (7 atoms, 5 bands): from 5 s (120 irreducible k-points) to 9 s (792 irreducible k-points) on 4 vCPUs (AMD EPYC), summing to 20 s.", "Together these used 16 vCPU-minutes."]}}